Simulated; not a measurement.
{"formula": "Y2TaNbGe2", "space_group": "P-4m2", "property": "a calculation that gave no result", "of": {"calculation": "magnetocrystalline anisotropy", "settings": {"functional": "r2SCAN", "self-consistent": false}}, "method": {"name": "magnetocrystalline anisotropy, for the crystal as relaxed in r²SCAN", "program": "dft"}, "notes": ["The remaining notes are on the crystal's structure and ground state.", "r²SCAN can give a metal moments that are too large, or that the real one lacks, and can choose the wrong order."], "structure": {"cell": {"a": 4.009, "c": 7.897}, "sites": [["Y", "2g", 0, 0.5, 0.3527], ["Ta", "1a", 0, 0, 0], ["Nb", "1b", 0.5, 0.5, 0], ["Ge", "2g", 0, 0.5, 0.7582]], "relaxed_in": "r²SCAN", "starting_structure": "a calculated one from the Open Quantum Materials Database"}, "ground_state": {"method": "r²SCAN", "program": "dft", "energy_above_hull_meV_per_atom": 4, "magnetic_order": "ferromagnetic"}, "notes_on_the_results": {"notes": ["The anisotropy is not settled, since the spins' response to spin–orbit coupling could not be solved."]}, "run_times": {"this_calculation": ["r²SCAN single point with force-theorem magnetic anisotropy, stopped by an error (6 atoms, 405 k-points, spin-polarised): 35 s on 16 vCPUs (Intel Xeon)."]}}